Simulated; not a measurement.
{"property": "XPS core-level shifts at a defect", "host": "rhombohedral LaAlO₃", "formula": "LaAlO3", "space_group": "R-3c", "defect": "a vacancy of Al next to an interstitial H", "symbol": "v_Al–H_i(-2)", "charge": -2, "series": ["Core-level shifts of the host's atoms around an interstitial guest next to a vacancy of Al in rhombohedral LaAlO₃"], "method": "Every value is calculated by DFT, and not measured, in the plane-wave PAW program VASP 6.6.1. The cell has 160 sites, on a lattice from r²SCAN in our DFT code, with one mean-value k-point, a cutoff of 410 eV and the PAW files Al_GW, H, La and O. The start is the lowest state of this charge in an earlier search of many sites, shapes and spins, in r²SCAN and HSE06. Its relaxation is in the meta-GGA r²SCAN, as a closed shell. That state's bonds, charges and core levels are used to choose at most three atoms, within 5.5 Å of the defect. On that structure, r²SCAN, the screened hybrid HSE06 and the GGA PBEsol give each one's binding energy as the difference of two total energies (ΔSCF), without and with a whole core hole. Its electron leaves the cell, the valence electrons relax, and the atoms and the other core electrons are held. The hole has no spin, and there is no spin–orbit coupling. Such an energy holds a constant of the PAW file, so only its shift is given, from a reference in the same supercell. Our own code aligns each cell with the perfect one by its far atoms' core levels, and takes out the potential of a charged defect's images, as Kumagai and Oba's point charges (Phys. Rev. B 89, 195205) in the crystal's calculated static permittivity. Bader charges are from critic2, with the smooth valence density summed in the whole density's basins, so they can differ from all-electron ones. The warm-ups start from neutral atoms' density, which in a charged cell draws a harmless warning from VASP's mixer (BRMIX).", "definitions": "A positive shift is to a higher binding energy. It's that between two peaks of one sample, with one Fermi level, in the limit of few defects. A defect that moves the Fermi level also moves all the peaks together, which isn't counted. A charged defect's own potential is counted, with no screening by free carriers or by a nearby defect of the other sign. The initial-state part is from the Kohn–Sham core level in the ground state, and the screening part is the rest, which is negative where the electrons screen the hole better than at the reference. The final state is the one that an SCF with a closed shell reached, and there are no satellites, widths or intensities. Few atoms lie beside a dilute defect, so a shift doesn't show that its peak could be seen. A small v is a vacancy.", "lab_check": "This method missed its lab check, whose mark was a mean miss of 25%. On 36 shifts of a host's atom with one or two known bonds changed, r²SCAN's mean miss was 0.63 eV, or 56% of the measured shifts' mean size (59% in HSE06 and 52% in PBEsol). Of the 34 that were measured at 0.3 eV or more, it gave 33 the right sign and 1 almost no shift, but it gave the smaller shift of Si–H in silicon the wrong sign. All are lines of O, C, Si, Ge or As, so no metal's line was checked, and none was measured at a lone defect in a bulk crystal. They are of the same bond at a surface, at an interface or in a film, where its strain, screening and charge differ. Our shift was too large in 13 of the 14 where our defect was charged (mostly O–H), and too small in 15 of the 22 where it was neutral. On 6 shifts between two forms of a guest, mostly in heavily doped or implanted samples, r²SCAN's mean miss was 2.55 eV (89%), with every sign right. Most of that miss is from two shifts in SiO₂ between forms of opposite charge, which it made about 2.5 times too large.", "known_error": "In our tests in r²SCAN, a cell about twice as large moved 35 shifts at 16 charged defects by a mean 0.02 eV (1.5% of their mean size) and at most 0.08, and 12 shifts at 6 neutral ones by a mean 0.04 eV (6%) and at most 0.15, at a deep defect in silicon. A cutoff of 600 eV with harder PAW files for the light elements moved 20 shifts by a mean 0.01 eV (0.7%). Like atoms' core levels in the perfect cells differ by up to 0.04 eV, and mostly by under 0.01, so a shift of under 0.1 eV means little. Searching 61 defects again, with three times the random moves, found a lower state at 7 of their 183 stable charges (4%).", "notes": ["H has no core level.", "In our tests on a few gas molecules, the frozen core of this PAW file for Al put two Al 2p shifts a mean 0.15 eV (12%) off all-electron ΔSCF's in PySCF."], "lines": [{"line": "O 1s", "atom": "O2", "which": "an O that is bonded to H, and is on or near a site of its own, 1.0 Å from the nearest part of the defect", "neighbours_in_r²SCAN": "1 H at 0.98 Å, 1 Al at 1.93 Å and 4 La at 2.48 to 2.88 Å", "Bader_charge_in_r²SCAN_e": -1.49, "against": "the line of O in the perfect crystal", "shift_eV": {"r²SCAN": 1.4, "HSE06": 1.39, "PBEsol": 1.26}, "agreement_between_methods": "The three methods agree on the sign. They span 0.14 eV, or 10% of their mean size.", "parts_in_r²SCAN_eV": {"initial_state": 0.88, "screening": 0.52}, "alignment_and_images_included_in_r²SCAN_eV": -0.3, "reference_sites_in_r²SCAN": [{"neighbours": "2 Al at 1.90 Å and 4 La at 2.52 to 2.85 Å", "Bader_charge_e": -1.55}]}, {"line": "O 1s", "atom": "O6", "which": "of the O at and around the defect, the one with the largest initial-state shift, which is on or near a site of its own, 2.0 Å from the nearest part of the defect", "neighbours_in_r²SCAN": "1 Al at 1.81 Å and 4 La at 2.39 to 2.77 Å", "Bader_charge_in_r²SCAN_e": -1.46, "against": "the line of O in the perfect crystal", "shift_eV": {"r²SCAN": -1.11, "HSE06": -1.12, "PBEsol": -1.05}, "agreement_between_methods": "The three methods agree on the sign. They span 0.07 eV, or 6% of their mean size.", "parts_in_r²SCAN_eV": {"initial_state": -0.93, "screening": -0.18}, "alignment_and_images_included_in_r²SCAN_eV": -0.3, "reference_sites_in_r²SCAN": [{"neighbours": "2 Al at 1.90 Å and 4 La at 2.52 to 2.85 Å", "Bader_charge_e": -1.55}]}, {"line": "Al 2p", "atom": "Al18", "which": "of the Al at and around the defect, the one with the largest initial-state shift, which is on or near a site of its own, 3.8 Å from the nearest part of the defect", "neighbours_in_r²SCAN": "6 O at 1.81 to 1.93 Å", "Bader_charge_in_r²SCAN_e": 2.51, "against": "the line of Al in the perfect crystal", "shift_eV": {"r²SCAN": -0.51, "HSE06": -0.52, "PBEsol": -0.49}, "agreement_between_methods": "The three methods agree on the sign. They span 0.03 eV, or 6% of their mean size.", "parts_in_r²SCAN_eV": {"initial_state": -0.48, "screening": -0.03}, "alignment_and_images_included_in_r²SCAN_eV": -0.29, "reference_sites_in_r²SCAN": [{"neighbours": "6 O at 1.90 Å", "Bader_charge_e": 2.52}]}], "structure_in_r²SCAN": {"shape": "One H lies between the sites, with 1 O at 0.98 Å. A 6-fold site of Al is empty, 0.97 Å from the H.", "largest_force_eV_per_Å": 0.02, "triplet_above_the_closed_shell_at_this_structure_and_k_point_eV": 4.61, "nearest_and_most_shifted_atoms": {"columns": "atom, x, y and z (Å from the defect's middle), Bader charge (e), and initial-state shift (eV; Al 2p, La 3d and O 1s) from its own site in the perfect crystal, or for one of the defect's own atoms from its reference", "rows": ["H1 -0.321 0.221 -0.285 +0.71 –", "O2 -1.124 0.381 -0.828 -1.49 +0.88", "O3 1.624 0.588 -1.049 -1.46 -0.86", "O4 1.837 -0.889 1.469 -1.45 -0.87", "O5 0.268 1.563 1.275 -1.46 -0.86", "O6 -1.057 -1.006 1.577 -1.46 -0.93", "O7 0.311 -1.984 -0.752 -1.46 -0.92", "La8 0.364 2.844 -0.768 +2.13 -0.32", "La9 0.354 -0.240 -2.949 +2.14 -0.25", "La10 -2.298 1.276 1.397 +2.14 -0.21", "Al11 -2.375 1.363 -1.918 +2.52 +0.11", "La12 -2.298 -1.803 -0.771 +2.15 -0.17", "La13 2.819 -1.669 -0.742 +2.14 -0.28", "La14 0.314 -0.231 3.379 +2.14 -0.31", "La15 0.304 -3.161 1.322 +2.13 -0.31", "La16 2.858 1.264 1.327 +2.14 -0.28", "Al17 3.036 -1.788 2.496 +2.51 -0.47", "Al18 -2.407 -1.788 2.500 +2.51 -0.48"]}, "primitive_cell_Å": ["-2.6844 1.5498 4.3704", "-2.6844 -1.5498 -4.3704", "0.0000 -3.0997 4.3704"], "supercell_matrix": [[-1, 1, -1], [-1, 1, 3], [3, 1, -1]], "nearest_image_Å": 13.1}, "run_times": ["r²SCAN relaxation in VASP, with core levels and a triplet's single point (160 atoms): 2,536 s on 16 vCPUs (Intel Xeon).", "r²SCAN relaxation of the perfect cell in VASP, with core levels (160 atoms): 335 s on 16 vCPUs (Intel Xeon).", "r²SCAN single point in VASP, and its Bader charges in critic2, 2 runs (160 atoms): 338 to 428 s each on 16 vCPUs (AMD EPYC, Intel Xeon).", "r²SCAN single points without a core hole and with each, in VASP, from a semilocal warm-up, 3 runs (160 atoms): 584 to 1,795 s each on 16 vCPUs (AMD EPYC, Intel Xeon).", "HSE06 single point without a core hole, in VASP, from a semilocal warm-up, 2 runs (160 atoms): 1,939 to 2,195 s each on 16 vCPUs (AMD EPYC).", "HSE06 single point with a core hole, in VASP, from a semilocal warm-up, 5 runs (160 atoms): 1,308 to 2,111 s each on 16 vCPUs (AMD EPYC, Intel Xeon).", "PBEsol single points without a core hole and with each, in VASP, from a semilocal warm-up, 3 runs (160 atoms): 439 to 836 s each on 16 vCPUs (AMD EPYC, Intel Xeon).", "PBEsol single point without a core hole, in VASP, from a semilocal warm-up (160 atoms): 353 s on 16 vCPUs (AMD EPYC)."]}